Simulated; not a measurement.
{"formula": "Mg2CoAuN", "space_group": "P4/mmm", "property": "orbital make-up of the electronic states", "method": {"name": "r²SCAN, with Löwdin's projections of the states", "program": "our DFT code", "known_error": "In our tests on 61 crystals, our DFT code and VASP agreed within 0.05 eV on a centre and 1 point on a share nine times in ten, but another choice of orbitals often changes a share by 10 to 60% of itself, and typically moves a centre by 0.1 eV, or by 0.3 for an early metal's d and 0.7 for a metal's p."}, "notes": ["Our DFT code projects the states on free atoms' orbitals, made orthogonal by Löwdin's method, and our own script averages over energy, so counts and shares are approximate.", "A shell's centre is the mean energy of the middle 80% of its filled states, over all its element's atoms, and its marks are the means around their 10% and 90% points. Its count includes its share of the bonds, so a formally empty shell has one too.", "What a shell has below the lowest energy that is counted, as in the 2s bands of N, O and F, is left out, so its count can be short.", "Energies are from the Fermi level, and states are counted down to −12 eV. A shell may have gaps between its marks, so its centre is a mean and needn't be a level. Weight in a distant band can pull a mark far out, and the centre too.", "Densities of states are of both spins, and are converged to about 5%, except beside narrow peaks and in dips. Those at the Fermi level are averaged over about 0.1 eV, so beside a steep edge they take in its tail.", "These states are calculated without spin–orbit coupling, which would split Au 5d.", "The remaining notes are on the crystal's structure and ground state.", "r²SCAN can give a metal moments that are too large, or that the real one lacks, and can choose the wrong order.", "r²SCAN puts the magnetic metals Cr, Fe and Co too low in energy beside many of their compounds, so this crystal's energy above the hull may be too high."], "caution": "Some of these results are doubtful; see the notes after them.", "structure": {"cell": {"a": 4.315, "c": 3.667}, "sites": [["Mg", "2e", 0, 0.5, 0.5], ["Co", "1a", 0, 0, 0], ["Au", "1c", 0.5, 0.5, 0], ["N", "1b", 0, 0, 0.5]], "relaxed_in": "r²SCAN", "starting_structure": "a calculated one from the Alexandria database"}, "values": {"filled_shells": {"Co 3d": {"electrons_per_atom": 7.7, "centre_eV": -2.48, "lower_mark_eV": -5.4, "upper_mark_eV": -0.8}, "Au 5d": {"electrons_per_atom": 9.8, "centre_eV": -5.0, "lower_mark_eV": -5.7, "upper_mark_eV": -4.1}, "N 2p": {"electrons_per_atom": 4.7, "centre_eV": -4.95, "lower_mark_eV": -7.0, "upper_mark_eV": -1.8}}, "states_at_the_fermi_level_per_eV_per_atom": 0.24, "mean_states_per_eV_per_atom_in_ranges_from_the_fermi_level": {"−1.5 to 0 eV": 0.56, "−0.3 to 0 eV": 0.32, "0 to 0.3 eV": 0.27, "0 to 1.5 eV": 0.4}, "shares_at_the_fermi_level_percent": {"Co 3d": 44, "N 2p": 13, "Au 5d": 3, "the rest": 40}, "states_at_the_fermi_level_per_eV_per_atom_of_its_element": {"Co 3d": 0.54, "Au 5d": 0.032, "N 2p": 0.16}}, "ground_state": {"method": "r²SCAN", "program": "our DFT code", "energy_above_hull_meV_per_atom": 143, "magnetic_order": "antiferromagnetic"}, "notes_on_the_results": {"notes": ["Within 1.5 eV of the Fermi level the density of states, per eV and atom and averaged over about 0.1 eV, is highest (1.12) at −1.30 eV. It stays above half of that from −1.53 to −0.83 eV, which reaches beyond those 1.5 eV. Within 1.5 eV of the Fermi level it is lowest (0.19) at +0.70 eV.", "The rest of the states lies in shells that aren't named, such as most elements' outer s, or in no orbital, as between the atoms. At the Fermi level it is so large that the named shells are a poor description. Most metals' empty p shells aren't projected on, so their neighbours' counts and shares take in part of that weight."]}, "run_times": {"this_property": ["Our DFT code, r²SCAN single point with density of states (10 atoms, 360 k-points, 2,178-point k-mesh for the density of states, spin-polarised): 39 s on 16 vCPUs (Intel Xeon)."]}}